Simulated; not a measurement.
{"defect": "a vacancy of O", "passivant": "Mg in place of Hf beside it", "place": "0.3 Å into the amorphous HfO₂ from interface 1, amorphous HfO₂ under amorphous SiO₂", "stack": "amorphous HfO₂ on amorphous SiO₂", "series": ["the passivants of one O vacancy (at O71, a vacancy of O) in a stack of amorphous HfO₂ on amorphous SiO₂, by the passivant"], "model": "The clean cell has 225 atoms and is 11.0 × 11.0 Å in the plane. It repeats 12 Å of amorphous HfO₂ and 12 Å of amorphous SiO₂, with no vacuum. The periodic stack has 12 Å of amorphous HfO₂ and 12 Å of amorphous SiO₂, with two abrupt interfaces and no hydrogen. Both glasses were melted and quenched together, with walls to keep their cations from mixing, on the learned potential NEP89, and then annealed on the learned potential PET-MAD, while a restraint kept the layers from polarising along the normal. This one was chosen from 12 that r²SCAN relaxed, by their energies, gaps, built-in fields and odd coordinations. r²SCAN aged it by keeping whichever of 441 local disturbances lowered it, and relaxed its atoms and its period at a fixed area. It is one model of many possible local structures.", "method": "Plane-wave PAW DFT in our DFT code, with waves that fade out about a cutoff of 510 eV and end at 561, the one k-point (¼, ¼, ¼) and 0.01 eV of Gaussian smearing. The meta-GGA r²SCAN and the screened hybrid HSE06 each relaxed all the atoms, at a fixed lattice. The learned potential PET-MAD, which knows no charge, relaxed 74 starts of the bare defect and 48 with the passivant, and proposed their forms. Rough neutral single points, and then the relaxed states' orbitals, suggested which charges could be stable with the Fermi level between about -0.8 and 6.6 eV on HSE06's scale below. No charge past ±4 was tried, nor past ±2 in a cell that differs from the clean one only by an O atom or an added H. r²SCAN relaxed the likeliest forms, and any that were built by rule, with the charge +2, +1, 0 or −1 when bare and 0, −1 or −2 with the passivant. In each charge that the bare defect or the passivated one held, it also relaxed any new form among the lowest two that another learned potential found from those forms and 32 or more distortions. For the bare and the passivated defect that search had two rounds, whose starts and forms are counted together, repeats included. The second had more and other distortions, and handed up to twice as many forms to r²SCAN. HSE06 relaxed the lowest of them, and further starts. Each charge's lowest state was then solved again with a free spin and a search for lower electronic states. A charge counts only if it stays at the defect, and its periodic images are removed by this study's own solution of Komsa and Pasquarello's model for layered dielectrics. The single points are only of the charges that HSE06 holds. So small a cell can't show a shallow level. A layer's band edges are calculated apart, in the same functional on a k-mesh, and lined up by the potential at its inner atoms. They are the bulk material's, and lack a thin layer's confinement, though a monolayer's are those of the lone sheet. A crystal's have r²SCAN's shift from spin–orbit coupling, which nothing else has, and a glass's lie in the tails of its bands. No energy has vibrations or temperature.", "known_errors": "Against 10 measured activation energies of H₂'s reaction with dangling bonds and of the H's loss, with zero-point terms, HSE06 was 0.35 eV off on average (16% of their size). That missed our marks, but beat predicting no change between like cases. The others' mean misses were: HISS 0.36 eV (17%), r²SCAN 0.39 eV (18%). At the Si and Ge of a channel, its barriers counted from H₂ in the gas were on average 0.33 eV too low (21%), and its energies to free an H atom 0.48 eV too high (18%). Some of the measured barriers count from H₂ dissolved in the oxide, which could move that first error by 0.1 eV (6%) either way. Those are all in Si, SiGe, SiC or SiO₂, and no other material's, passivant's or step's energy was checked. r²SCAN's anharmonic X–H stretches were on average 2.6% from 12 measured ones, some of them on free surfaces. That failed our check, as it did no better between like cases than predicting no change. Against 10 measured levels of dangling bonds at Si and SiC under SiO₂, HSE06 was 0.58 eV off on average (28% of the gap). That failed our check, as it did no better between like cases than predicting no change. On Si its +1/0 levels were on average 0.31 eV too low (28%), and its 0/−1 levels 0.13 eV too high (12%). On SiC those of a C adatom over a second-layer C, which may not be the measured centre, were 2.01 eV too high (62%). Against 46 measured levels of main-group defects in bulk crystals, placed in the middle of such stacks' channels, HSE06 gave a value for 43, and was 0.13 eV off on average (7% of the gap). That missed our marks, but beat predicting no change between like cases. Against 24 measured levels of transition metals placed likewise, HSE06 was 0.18 eV off on average (13% of the gap). That passed our check. Against 9 measured levels in insulators, which are less surely assigned, HSE06 gave a value for 7, and was 0.54 eV off on average (8% of the insulator's calculated gap), mostly too low. That missed our marks, but beat predicting no change between like cases. Against 36 measured valence offsets at insulators, HSE06 was 0.73 eV off on average (36% of their size), mostly too low. That missed our marks, but beat predicting no change between like cases. HSE06's isotropic hyperfine couplings were a median of 22% from 9 measured ones. That missed our marks, but beat predicting no change between like cases. This stack's HSE06 barrier for holes from amorphous HfO₂ into amorphous SiO₂, as a mean over its interfaces, is 0.37 eV (36%) under the median of 2 laboratories' measurements. A 4×4 k-mesh moved r²SCAN's formation energies of seven defects by up to 0.03 eV (about 1%) in a stack on Si that is 12 Å wide, and a Si vacancy's by 0.18 eV (about 5%) in one of 11 Å. The search for forms had one round unless the method says two, and it can miss a lower one, above all in a glass. After one round, a harder search put some charge over 0.1 eV lower in r²SCAN in 18 of 70 random defects, by 0.55 eV on average (19% of those formation energies) and up to 1.3. After two, a third round did so in 8 of 50 others, by 0.47 eV on average (23% of those formation energies) and up to 1.0. A state with fewer than two unpaired electrons had our DFT code's light search for lower electronic states, and its standard one lowered none of 180 such states. In 139 defects, VASP's r²SCAN levels on the same structures differed by 0.02 eV on average (0.8% of the first layer's HSE06 gap). In 73 cases drawn at random, a wider search from another seed found a passivated form over 0.1 eV lower in r²SCAN for 21, by up to 3.44 eV (74% of its binding energy). In 69 cases, VASP's r²SCAN binding energy on the same structures differed by 0.03 eV on average (0.5%).", "notes": ["Bare: No vacancy was annealed. An ionic glass can close up around an ionised one, so charge +2 may reach lower forms, which would raise its levels. In two bulk cells of amorphous IGZO, anneals gained 0.5 to 0.9 eV, though much of that may have been the glass's own ageing.", "With the passivant: In charge −1 the atoms ended in different forms in HSE06 and r²SCAN, so part of their difference is one of structure.", "With the passivant: A level within about 1 eV of an edge of amorphous HfO₂ may be that of a carrier which the glass traps by itself, beside the defect."], "conventions": "Edges, levels and orbitals count from each functional's own valence edge of amorphous HfO₂, where that layer comes nearest to the bare defect. A built-in field makes that edge vary with depth, which moves any energy that changes the charge. A binding energy is what it takes to remove the passivant, and a reaction energy is negative where passivation gives energy off. A solid element has its r²SCAN structure, a dense k-mesh, and no spin unless it's Cr, Mn, Fe, Co or Ni. A hybrid's energy for a metal is a doubtful zero, as the program often warned there of an unstable state, and its search lowered Co and Ni by 0.1 to 0.3 eV an atom. An energy at an edge or at mid-gap has the Fermi level there in amorphous HfO₂, and each defect in its lowest held charge. Atoms keep their numbers in the clean stack, added ones follow those, and z runs across the layers. Each near atom is at its periodic image nearest the defect, so a bond may cross the cell's edge. An IAO charge is an atom's charge in our DFT code's intrinsic atomic orbitals.", "band_edges_eV": {"HSE06": {"amorphous HfO₂": {"valence": 0.0, "conduction": 5.55}, "amorphous SiO₂": {"valence": -0.83, "conduction": 6.64}}, "HISS": {"amorphous HfO₂": {"valence": 0.0, "conduction": 6.36}, "amorphous SiO₂": {"valence": -0.94, "conduction": 7.61}}, "TASK": {"amorphous HfO₂": {"valence": 0.0, "conduction": 5.32}, "amorphous SiO₂": {"valence": -0.85, "conduction": 7.65}}, "r²SCAN": {"amorphous HfO₂": {"valence": 0.0, "conduction": 4.44}, "amorphous SiO₂": {"valence": -0.75, "conduction": 5.62}}}, "reaction_energy_at_mid-gap_eV": {"exchanging atoms with hcp Mg and hcp Hf": {"HISS": 1.7}}, "effect on the gap of amorphous HfO₂": {"bare, it has a deep level in the gap; with the passivant, it has a deep level in the gap": ["HSE06", "HISS", "TASK", "r²SCAN"]}, "lowest_held_charges_as_the_Fermi_level_rises_through_that_gap": {"passivated": {"HSE06": ["0", "−2"], "HISS": ["0", "−2"], "TASK": ["0", "−2"], "r²SCAN": ["0", "−2"]}}, "charge_transition_levels_eV": {"bare": {"+2/+1, which are never the lowest together in HSE06": {"HSE06": 3.99, "HISS": 4.53, "TASK": 3.81, "r²SCAN": 3.11}, "+2/0": {"HSE06": 3.16, "HISS": 3.73, "TASK": 2.87, "r²SCAN": 2.38}, "+1/0, which are never the lowest together in HSE06": {"HSE06": 2.33, "HISS": 2.93, "TASK": 1.93, "r²SCAN": 1.65}}, "passivated": {"0/−1, which are never the lowest together in HSE06": {"HSE06": 5.25, "HISS": 5.95, "TASK": 4.97, "r²SCAN": 4.39}, "0/−2": {"HSE06": 4.43, "HISS": 5.09, "TASK": 4.16, "r²SCAN": 3.63}, "−1/−2, which are never the lowest together in HSE06": {"HSE06": 3.6, "HISS": 4.23, "TASK": 3.35, "r²SCAN": 2.87}}}, "agreement_of_the_functionals": {"all_give_the_reaction_with_the_elements_one_sign": true}, "bare_at_mid-gap_in_HSE06": [{"charge": "+2", "net_spin_moment_mu_B": 0, "atoms": [{"atom": "Si131", "bonds_angstrom": {"O61": 1.587, "O83": 1.614, "O76": 1.637, "O209": 1.707}, "bond_angles_degrees": [88.8, 109.0, 111.6, 111.7, 114.9, 119.1], "iao_charge": 1.8, "iao_charge_in_the_clean_stack": 1.78}, {"atom": "Hf19", "bonds_angstrom": {"O100": 1.929, "O43": 1.95, "O47": 2.061, "O198": 2.067, "O209": 2.132}, "iao_charge": 1.58, "iao_charge_in_the_clean_stack": 1.55}, {"atom": "Hf10", "bonds_angstrom": {"O179": 1.916, "O177": 2.047, "O91": 2.052, "O215": 2.063, "O195": 2.161}, "iao_charge": 1.6, "iao_charge_in_the_clean_stack": 1.6}, {"atom": "O220", "bonds_angstrom": {"Hf17": 2.021, "Hf8": 2.079, "Hf25": 2.121}, "bond_angles_degrees": [109.6, 112.6, 122.4], "iao_charge": -0.77, "iao_charge_in_the_clean_stack": -0.79}, {"atom": "Hf11", "bonds_angstrom": {"O181": 1.987, "O84": 2.048, "O194": 2.132, "O163": 2.166, "O204": 2.167, "O65": 2.178}, "iao_charge": 1.6, "iao_charge_in_the_clean_stack": 1.6}, {"atom": "O69", "bonds_angstrom": {"Hf8": 2.096, "Hf20": 2.098, "Hf34": 2.117}, "bond_angles_degrees": [98.2, 103.2, 114.3], "iao_charge": -0.78, "iao_charge_in_the_clean_stack": -0.83}, {"atom": "Hf20", "bonds_angstrom": {"O106": 2.071, "O222": 2.094, "O69": 2.098, "O195": 2.125, "O109": 2.127, "O91": 2.136}, "iao_charge": 1.56, "iao_charge_in_the_clean_stack": 1.57}, {"atom": "O50", "bonds_angstrom": {"Hf40": 2.009, "Hf34": 2.058, "Hf14": 2.277}, "bond_angles_degrees": [92.4, 108.8, 147.5], "iao_charge": -0.77, "iao_charge_in_the_clean_stack": -0.78}], "distances_across_the_defect_angstrom": {"Si131–Hf19": 3.55}, "new_bonds_angstrom": {"Hf14–O50": 2.28, "Hf39–O105": 2.67, "Si131–O209": 1.71}, "broken_bonds_angstrom": {"Hf10–O220": 2.95, "Hf11–O69": 3.14, "Hf20–O50": 2.97, "Hf28–O89": 2.99, "Hf35–O43": 2.98}, "largest_move_of_a_host_atom_angstrom": {"within 5 Å": 1.68, "beyond": 0.57}, "included_correction_for_periodic_images_eV": 0.28}], "passivated_in_HSE06": [{"charge": "0", "net_spin_moment_mu_B": 0, "atoms": [{"atom": "Mg226", "bonds_angstrom": {"O100": 1.949, "O47": 2.014, "O43": 2.063, "O209": 2.087, "O198": 2.27}, "iao_charge": 1.65}, {"atom": "Si131", "bonds_angstrom": {"O61": 1.6, "O83": 1.618, "O76": 1.638, "O209": 1.684}, "bond_angles_degrees": [89.9, 109.2, 110.5, 112.7, 116.1, 117.1], "iao_charge": 1.79, "iao_charge_in_the_clean_stack": 1.78}], "new_bonds_angstrom": {"O43–Mg226": 2.06, "O47–Mg226": 2.01, "O100–Mg226": 1.95, "Si131–O209": 1.68, "O198–Mg226": 2.27, "O209–Mg226": 2.09}, "largest_move_of_a_host_atom_angstrom": {"within 5 Å": 1.6, "beyond": 0.44}, "included_correction_for_periodic_images_eV": -0.02, "near_atoms_angstrom": {"Mg226": [0.71, 0.57, -0.55], "O209": [0.25, -0.02, 1.4], "O100": [0.03, -0.75, -1.8], "O47": [-0.6, 2.1, -0.67], "Si131": [-1.17, 0.01, 2.3], "O198": [2.5, -0.82, -0.71], "O83": [-2.3, 0.97, 1.66], "Si148": [1.09, 0.26, 2.89], "O43": [1.78, 1.83, -1.79], "O193": [-2.72, 0.4, -1.54], "Hf8": [-1.85, -1.15, -2.41], "Hf23": [-2.57, 2.2, -0.46], "Hf25": [1.13, -2.51, -2.03], "O177": [0.14, -3.48, -0.39], "O61": [-1.81, -1.4, 2.71], "O76": [-0.35, 0.61, 3.58], "Hf14": [2.98, 0.28, -2.43], "Hf1": [0.44, 3.59, -1.59], "O91": [-2.78, -2.56, -1.17]}}, {"charge": "−1", "net_spin_moment_mu_B": 1, "atoms": [{"atom": "Mg226", "bonds_angstrom": {"O209": 1.955, "O100": 1.961, "O47": 2.008, "O43": 2.059, "O198": 2.389}, "iao_charge": 1.63}, {"atom": "Si131", "bonds_angstrom": {"O61": 1.663, "O76": 1.712, "O83": 1.717, "O209": 1.873}, "bond_angles_degrees": [80.8, 96.4, 96.7, 109.1, 125.3, 125.5], "iao_charge": 1.31, "iao_charge_in_the_clean_stack": 1.78}], "new_bonds_angstrom": {"O43–Mg226": 2.06, "O47–Mg226": 2.01, "O100–Mg226": 1.96, "Si131–O209": 1.87, "O198–Mg226": 2.39, "O209–Mg226": 1.95}, "largest_move_of_a_host_atom_angstrom": {"within 5 Å": 1.3, "beyond": 0.41}, "hirshfeld_spins": {"Si131": 0.49, "O209": 0.12, "O83": 0.08}, "hyperfine_couplings_MHz": [{"atom": "Si131", "isotope": "Si-29", "isotropic": -989.6, "principal_values": [-1071.4, -949.7, -947.6]}, {"atom": "O209", "isotope": "O-17", "isotropic": -165.8, "principal_values": [-196.5, -150.9, -149.9]}, {"atom": "O83", "isotope": "O-17", "isotropic": -146.7, "principal_values": [-164.9, -138.2, -137.0]}, {"atom": "O61", "isotope": "O-17", "isotropic": -94.4, "principal_values": [-109.6, -87.2, -86.6]}], "localised_orbitals": [{"eV": 3.38, "spin": "up", "filling": 1.0, "share_on_the_near_atoms": 0.93, "largest_shares": {"Si131": 0.47, "O209": 0.14, "O83": 0.09, "O61": 0.08}}], "included_correction_for_periodic_images_eV": 0.04}, {"charge": "−2", "net_spin_moment_mu_B": 0, "atoms": [{"atom": "Mg226", "bonds_angstrom": {"O209": 1.885, "O100": 2.013, "O47": 2.027, "O43": 2.285, "Si131": 2.808}, "iao_charge": 1.58}, {"atom": "Si131", "bonds_angstrom": {"O76": 1.679, "O61": 1.687, "O83": 1.744, "Mg226": 2.808}, "bond_angles_degrees": [92.1, 96.6, 98.5, 100.9, 101.0, 154.3], "iao_charge": 0.82, "iao_charge_in_the_clean_stack": 1.78}], "new_bonds_angstrom": {"O43–Mg226": 2.28, "O47–Mg226": 2.03, "O100–Mg226": 2.01, "Si131–Mg226": 2.81, "O209–Mg226": 1.88}, "largest_move_of_a_host_atom_angstrom": {"within 5 Å": 0.41, "beyond": 0.35}, "localised_orbitals": [{"eV": 0.82, "spin": "both", "filling": 1.0, "share_on_the_near_atoms": 0.88, "largest_shares": {"O209": 0.6, "O76": 0.12}}, {"eV": 2.55, "spin": "both", "filling": 1.0, "share_on_the_near_atoms": 0.95, "largest_shares": {"Si131": 0.51, "Mg226": 0.08}}], "included_correction_for_periodic_images_eV": 0.26}], "higher_forms_with_the_passivant": {"charge −1": {"HSE06": [{"eV_higher": 0.04, "net_spin_moment_mu_B": 1, "new_bonds_angstrom": {"O43–Mg226": 2.05, "O47–Mg226": 2.0, "O100–Mg226": 1.97, "O209–Mg226": 1.86}}]}, "charge −2": {"r²SCAN": [{"eV_higher": 0.85, "net_spin_moment_mu_B": 0, "new_bonds_angstrom": {"O43–Mg226": 2.1, "O47–Mg226": 2.05, "O100–Mg226": 2.02, "Si131–O209": 1.71, "O198–Mg226": 2.29, "O209–Mg226": 2.03}, "broken_bonds_angstrom": {"O76–Si131": 3.33}}]}}, "run_times": ["r²SCAN relaxation in our DFT code, 15 runs (224 to 225 atoms): 96 to 519 s each on 16 vCPUs (AMD EPYC).", "search of the defect's forms with the learned potential PET-MAD, 4 runs (224 atoms): 242 to 383 s each on 16 vCPUs (AMD EPYC, Intel Xeon).", "r²SCAN single point with a search for lower states in our DFT code, 4 runs (224 to 225 atoms): 202 to 311 s each on 16 vCPUs (AMD EPYC).", "r²SCAN rough single points on the proposed forms in our DFT code, 5 runs (224 atoms): 49 to 251 s each on 16 vCPUs (AMD EPYC, Intel Xeon).", "relaxations with a learned potential, and not DFT, 12 runs (224 atoms): 5 to 11 s each on one shared H100.", "HSE06 relaxation in our DFT code, 4 runs (224 to 225 atoms): 401 to 633 s each on 16 vCPUs (AMD EPYC).", "HSE06 single point with a search for lower states in our DFT code (225 atoms): 48 s on one H200.", "HSE06 relaxation in our DFT code (224 atoms): 945 s on 32 vCPUs (AMD EPYC).", "HSE06 relaxation in our DFT code (224 atoms): 73 s on one H200.", "HSE06 single point with a search for lower states in our DFT code, 3 runs (224 atoms): 896 to 1,534 s each on 32 vCPUs (AMD EPYC).", "HISS single point with a search for lower states in our DFT code, 4 runs (224 to 225 atoms): 58 to 81 s each on one H200.", "TASK single point with a search for lower states in our DFT code, 4 runs (224 to 225 atoms): 191 to 430 s each on 16 vCPUs (AMD EPYC).", "r²SCAN relaxation in our DFT code, 13 runs (224 to 225 atoms): 13 to 23 s each on one H100.", "r²SCAN single point with a search for lower states in our DFT code, 3 runs (224 atoms): 15 to 22 s each on one H100.", "HSE06 relaxation in our DFT code, 4 runs (224 atoms): 18 to 41 s each on one H100.", "HSE06 single point with a search for lower states in our DFT code, 3 runs (224 atoms): 47 to 58 s each on one H100.", "HISS single point with a search for lower states in our DFT code, 3 runs (224 atoms): 64 to 72 s each on one H100.", "TASK single point with a search for lower states in our DFT code, 3 runs (224 atoms): 15 to 22 s each on one H100."]}